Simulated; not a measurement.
{"formula": "Cr2Al3", "space_group": "P4_132", "property": "magnetic ground state among collinear orders", "method": {"name": "r²SCAN", "program": "dft", "known_error": "On metals of V to Ni other than oxides and halides in our tests, it told rightly whether a magnet has a net moment or is an antiferromagnet in 82 of 96, made strong magnets' net moments 14% too large on average, and gave moments to 13 of 22 that have no magnetic order. Its competing phases and elements may have used any of our builds. Put on one zero, their energies agreed within 0.13 meV per atom in nine of ten, but about one magnetic run in fifty ended in another state."}, "notes": ["The moments are spins alone, and a site's is that within a sphere whose radius is about 0.4 of its atom's shortest bond.", "r²SCAN puts the magnetic metals Cr, Fe and Co too low in energy beside many of their compounds, so one that has been made can seem unstable, most of all where that element is among its competing phases.", "Plain r²SCAN's moments in the antiferromagnetic metals that we tested were about right where the measured ones are large, but 1 to 2 μB too high where those are about 2 μB or less. Plain r²SCAN also gives moments, small or large, to many metals that have no magnetic order."], "caution": "Some of these results are doubtful; see the notes after them.", "values": {"magnetic_order": "antiferromagnetic", "kind_of_order_is_decided_in_this_method": true, "net_moment_μB_per_formula_unit": 0.0, "site_moments_μB": {"Cr": [2.45, -2.45]}, "list_of_orders": [{"order": "the ground state's order (spins opposed in all of the Cr–Cr pairs at 2.46 Å and all at 4.45 Å)", "energy_meV_per_magnetic_atom": -342}, {"order": "spins opposed in 2/3 of the Cr–Cr pairs at 2.46 Å and none at 4.45 Å", "energy_meV_per_magnetic_atom": -151}, {"order": "spins opposed in 2/3 of the Cr–Cr pairs at 2.46 Å and all at 4.45 Å", "energy_meV_per_magnetic_atom": -82}, {"order": "parallel spins (0.6 μB on Cr)", "energy_meV_per_magnetic_atom": 0}]}, "structure": {"cell": {"a": 6.62}, "sites": [["Cr", "8c", 0.0689, 0.0689, 0.0689], ["Al", "12d", 0.125, 0.2046, 0.4546]], "relaxed_in": "r²SCAN", "starting_structure": "a guess, made by putting other elements into another crystal's structure, and relaxing or resizing it with learned potentials"}, "ground_state": {"method": "r²SCAN", "program": "dft", "energy_above_hull_meV_per_atom": 91}, "notes_on_the_results": {"notes": ["By their coarse meshes of k-points, the list's energies can be several meV off.", "Spins are opposed in all of the Cr–Cr pairs at 2.46 Å.", "This is the lowest state found from 32 collinear starts. The list's distances and energies, per Cr, are from rougher runs with fewer k-points, on one structure close to the final one. With the two compared states relaxed and with the full k-points, this state lies 270 meV per Cr below parallel spins. The list leaves out further states, from +6.5 up."]}}